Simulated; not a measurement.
{"formula": "LaFe6Si6", "space_group": "P6/mmm", "property": "plasma frequency and Fermi velocity", "method": {"name": "r²SCAN", "program": "The DFT code and BoltzTraP2 26.3.1", "known_error": "In our tests on 28 metals, its plasma frequencies missed the measured ones by 13% in the median and were mostly too high, most of all in the magnets Fe and FeSn, at 1.7 and 2.6 times the measured."}, "notes": ["BoltzTraP2 interpolated the bands from 630 irreducible k-points. The sums over the Fermi surface are at 300 K, without spin–orbit coupling. The plasma frequency is Drude's, unscreened. All electrons are taken to have one mean free path λ, which isn't calculated. Correlations that make electrons heavier are left out.", "These are the figures of the magnetic order that is given, and can change much with that order.", "The remaining notes are on the crystal's structure and ground state.", "r²SCAN puts the magnetic metals Cr, Fe and Co too low in energy beside many of their compounds, so one that has been made can seem unstable, most of all where that element is among its competing phases.", "r²SCAN can give a metal moments that are too large, or that the real one lacks, and can choose the wrong order."], "values": {"plasma_frequency_eV": 2.06, "rms_fermi_velocity_1e5_m_per_s": 2.41, "resistivity_times_mean_free_path_1e-16_ohm_m2": 29.9, "lowest_plasma_frequency_eV": 1.69, "highest_plasma_frequency_eV": 2.22, "resistivity_times_mean_free_path_along_best_axis_1e-16_ohm_m2": 26.5, "resistivity_times_mean_free_path_along_worst_axis_1e-16_ohm_m2": 39.9}, "structure": {"cell": {"a": 5.041, "c": 8.015}, "sites": [["La", "1a", 0, 0, 0], ["Fe", "6i", 0.5, 0, 0.2552], ["Si", "2c", "1/3", "2/3", 0], ["Si", "2d", "1/3", "2/3", 0.5], ["Si", "2e", 0, 0, 0.355]], "relaxed_in": "r²SCAN", "starting_structure": "a guess, made by putting other elements into a known structure and scaling its cell"}, "ground_state": {"method": "r²SCAN", "program": "dft", "energy_above_hull_meV_per_atom": 126, "magnetic_order": "antiferromagnetic"}, "notes_on_the_results": {"notes": ["The plasma frequency is 2.22 eV in the ab plane and 1.69 along c, with a root mean square of 2.06. On their own k-mesh, these sums have 0.38 states per eV and atom at the Fermi level.", "The resistivity times λ is 26.5 × 10⁻¹⁶ Ω m² in the ab plane and 39.9 along c, with a harmonic mean of 29.9."]}, "run_times": {"this_property": ["r²SCAN single point with band energies, 7 runs (13 atoms, 600 k-points, spin-polarised): from 14 s (bands at 48 k-points) to 55 s (bands at 630 k-points) on 16 vCPUs (AMD EPYC), summing to 4.7 min.", "BoltzTraP2, band interpolation and Boltzmann transport, 4 runs (13 atoms): from 3 s (10 bands, 48 irreducible k-points) to 7 s (12 bands, 630 irreducible k-points) on 4 vCPUs (AMD EPYC), summing to 18 s.", "Together these used 77 vCPU-minutes."]}}